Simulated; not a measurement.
{"material": "amorphous SiO₂/largely crystalline HfO₂ with an oxide layer of 50% Ce and 50% W", "family": "dipole layers between amorphous silica and largely crystalline hafnia", "design": {"dopant": "Ce", "codopant": "W", "share": 50}, "added_cations_1e14_per_cm2": {"Ce": 3.63, "W": 3.63}, "method": "Learned potentials made this structure. NEP89 quenched the two films, and PET-MAD relaxed them, and then, with every mass set to 25 u, melted the middle of the stack at 5000 K, held it at 3200 K for 4.5 ps, cooled it to 1400 K in 9 ps and then to 100 K, and relaxed it. r²SCAN at 500 eV (PAW, Γ point, dipole correction) then relaxed it for up to 12 steps, towards 0.12 eV/Å. Atoms tagged 0 stayed where the potentials put them, and those tagged 2 moved as one body. The undoped stacks' and crystalline oxides' values were calculated beforehand in the DFT code, with the same PAW files. A threshold shift is the vacuum step of a blank, which is the same stack with a layer of HfO₂, less this stack's.", "check_against_measurements": "This method missed its check: for six elements, differences between mean shifts were 0.32 V off, where 0.25 was allowed and predicting no change gives 0.44. That supports a large change's direction, and not its size. The other quantities are unchecked. No measured shift was compared for Ce. No measured shift was compared for W.", "limits": "There is no silicon channel, gate metal or fixed charge, and the layer was put at the interface by hand. The potentials have no explicit long-range electrostatics. PET-MAD's energies favour large dipoles more than r²SCAN's do, so it probably exaggerates differences between layers. The slab's free faces can set its gap. The melt's height is fixed by an assumed volume for each oxide, which the added thickness mostly repeats.", "note": "This is one small glass. Its step scatters from glass to glass by 0.6 to 1.2 V, depending on the layer, so only the mean of many is a prediction. A state's shares are as the DFT code divides it among the atoms, and another division would give other shares.", "zero_of_the_shifts": "The blank only adds HfO₂ to HfO₂, which should shift nothing, yet its vacuum step lies 0.26 ± 0.05 V from that of the stack with no layer, for an unknown cause. So the zero of these shifts is unsure by about that much, and those from the blank were mostly more negative than the measured ones.", "threshold_shift_of_all_cells_V": {"mean": -0.465, "standard_error": 0.059, "cells": 124, "mean_from_the_stack_with_no_layer": -0.196}, "r2SCAN": {"vacuum_step_hafnia_less_silica_eV": -0.726, "slab_gap_eV": 1.123, "highest_filled_state_shares": {"O": 0.95, "Si": 0.0, "Hf": 0.05, "W": 0.0, "Ce": 0.0}, "lowest_empty_state_shares": {"O": 0.04, "Si": 0.0, "Hf": 0.0, "W": 0.0, "Ce": 0.96}, "threshold_shift_V": -1.103, "largest_force_left_eV_per_angstrom": 0.108, "dopants": {"Ce": {"effective_coordination_number": 4.71, "oxygen_bond_angstrom": 2.214, "share_of_its_oxygens_on_Si": 0.17, "share_of_its_oxygens_on_Hf": 0.28}, "W": {"effective_coordination_number": 4.21, "oxygen_bond_angstrom": 1.821, "share_of_its_oxygens_on_Si": 0.06, "share_of_its_oxygens_on_Hf": 0.39}}, "Si_O_Si_bridges": 46, "oxygens_on_one_Si": 4, "O_O_bonds": 0}, "structure_from_the_learned_potentials": {"cell_angstrom": [10.5, 10.5, 30.0], "elements": "O O Si O O Si O O O O Si Si O Si O O Si Si Si O Si O O O Si Si O O O O Si Si O O O O Si O O O O O Si O Si Si O Si O O O O Si O O O O O O O O Si O Si Si Si O O Si O O O O O Hf O O O O O O Hf Hf Hf Hf O Hf Hf O O O O O O O Hf O Hf O O O O O O Hf O Hf Hf O O Hf O Hf O O O O O Hf Hf Hf O O Hf O O O Hf O O O Hf Hf O O Hf O O O O Hf Hf O O W O O O O O O O O O Ce Ce O W O O W O O O O O Ce Ce O W O O", "tags": "1001110011011110011100101001010001101000000101000011000101100111111101012112212121111221111122222121122112221122212211111111222211122122121122221111111111111111111111111111", "positions_angstrom": [[9.998, 5.085, 11.127], [4.109, 6.675, 7.314], [1.584, 4.051, 7.837], [9.032, 10.297, 11.837], [8.028, 6.348, 9.966], [1.91, 3.006, 10.565], [2.352, 7.379, 5.561], [8.678, 5.124, 7.454], [5.24, 2.301, 9.498], [8.783, 3.356, 9.529], [1.629, 8.667, 6.281], [9.546, 6.509, 10.51], [0.382, 9.124, 13.206], [1.395, 8.005, 9.457], [6.313, 9.801, 12.056], [1.655, 8.47, 7.907], [7.398, 9.168, 8.37], [3.962, 7.05, 11.156], [7.526, 0.015, 11.24], [2.72, 1.759, 9.942], [3.836, 0.393, 6.139], [2.869, 3.189, 7.369], [3.588, 5.685, 11.916], [0.127, 3.354, 7.673], [3.806, 4.208, 12.551], [7.943, 5.652, 6.09], [7.91, 9.407, 5.27], [0.188, 6.897, 9.418], [6.96, 10.434, 7.45], [2.808, 7.369, 10.027], [5.672, 6.67, 7.734], [6.789, 10.482, 5.829], [5.194, 10.15, 5.589], [0.8, 9.163, 10.494], [4.047, 8.397, 12.04], [5.534, 3.272, 6.495], [10.211, 9.111, 11.759], [0.074, 8.82, 5.793], [6.182, 8.06, 8.429], [6.534, 6.389, 6.402], [7.602, 4.289, 5.218], [2.514, 9.981, 5.887], [3.943, 3.288, 6.14], [4.476, 10.372, 10.257], [9.007, 8.393, 5.996], [4.695, 9.861, 11.807], [3.984, 0.674, 7.744], [2.973, 6.073, 6.308], [8.116, 2.613, 7.121], [3.692, 1.853, 5.385], [0.378, 2.58, 10.887], [1.859, 4.196, 9.454], [9.042, 3.619, 7.968], [3.614, 4.779, 5.485], [7.008, 1.477, 5.185], [5.53, 6.756, 10.784], [8.846, 6.849, 5.443], [2.372, 3.516, 12.07], [8.943, 3.103, 12.367], [8.65, 8.45, 7.594], [5.913, 5.393, 8.702], [4.093, 1.145, 9.305], [7.066, 1.583, 11.168], [9.537, 3.534, 10.948], [6.002, 2.779, 10.864], [6.566, 5.692, 10.144], [9.449, 7.684, 11.596], [6.724, 4.241, 10.829], [7.038, 2.917, 5.955], [7.685, 9.774, 9.805], [1.665, 5.462, 7.059], [3.948, 0.35, 12.832], [0.483, 5.979, 24.809], [9.095, 4.278, 19.142], [2.555, 4.197, 20.664], [8.123, 7.72, 22.8], [5.403, 0.724, 22.995], [8.567, 8.176, 15.314], [8.168, 2.468, 24.755], [3.969, 9.387, 21.128], [0.478, 2.479, 24.814], [5.298, 9.528, 19.407], [2.675, 7.655, 20.637], [10.48, 5.913, 19.38], [5.346, 5.884, 19.46], [0.476, 9.481, 24.815], [6.876, 4.219, 24.382], [7.938, 7.722, 20.7], [9.267, 2.523, 21.125], [4.026, 7.676, 19.054], [9.357, 7.8, 19.213], [6.738, 9.398, 20.882], [8.124, 4.217, 22.796], [8.168, 9.465, 24.76], [5.403, 4.224, 22.992], [1.625, 7.73, 24.386], [0.153, 0.727, 22.998], [2.544, 0.661, 20.62], [2.873, 7.736, 22.799], [5.257, 2.058, 17.389], [6.77, 5.992, 20.94], [8.123, 0.716, 22.802], [5.403, 7.728, 22.994], [6.71, 2.506, 21.037], [5.247, 2.441, 19.535], [0.151, 7.729, 22.999], [4.288, 2.475, 23.281], [6.874, 7.72, 24.385], [6.417, 0.769, 19.32], [3.975, 2.462, 21.143], [1.623, 0.729, 24.389], [8.173, 5.964, 24.755], [9.539, 2.474, 23.284], [1.48, 2.444, 20.894], [5.727, 2.473, 24.809], [2.919, 9.481, 24.759], [3.026, 7.773, 16.09], [1.515, 1.163, 13.308], [7.826, 4.214, 20.71], [10.337, 9.728, 19.236], [10.475, 2.501, 19.405], [1.467, 6.03, 20.903], [4.606, 10.421, 15.234], [7.823, 0.744, 20.748], [2.874, 4.227, 22.796], [2.924, 5.979, 24.75], [2.921, 2.482, 24.758], [9.541, 5.973, 23.283], [6.408, 4.165, 19.18], [9.881, 4.421, 15.086], [4.05, 5.984, 21.101], [9.537, 9.476, 23.286], [6.872, 0.719, 24.386], [9.272, 9.541, 21.112], [5.73, 5.973, 24.806], [4.291, 5.976, 23.278], [9.293, 5.974, 21.115], [0.153, 4.224, 22.998], [4.148, 4.438, 14.099], [2.668, 5.077, 16.559], [1.628, 4.227, 24.384], [4.286, 9.477, 23.285], [5.726, 9.472, 24.813], [2.874, 0.733, 22.802], [2.876, 0.689, 14.394], [6.642, 7.625, 19.015], [1.124, 4.22, 19.161], [9.994, 2.804, 17.324], [5.832, 9.643, 17.424], [3.94, 0.651, 19.241], [4.935, 5.985, 17.33], [1.138, 0.818, 19.049], [9.875, 9.47, 17.251], [1.468, 9.272, 20.46], [7.824, 8.376, 17.102], [10.108, 9.856, 15.078], [9.105, 0.826, 19.206], [9.182, 4.314, 16.744], [7.556, 0.126, 15.86], [1.669, 7.002, 18.55], [3.102, 6.621, 17.328], [4.862, 3.11, 11.969], [9.712, 1.419, 14.741], [3.923, 4.212, 19.179], [3.063, 2.216, 15.253], [5.945, 2.223, 15.031], [0.095, 2.852, 13.699], [4.753, 3.899, 16.053], [7.439, 4.24, 16.511], [5.912, 0.764, 16.123], [1.91, 10.139, 15.442], [9.694, 5.958, 17.347]]}, "structure_after_r2SCAN": {"cell_angstrom": [10.5, 10.5, 30.0], "elements": "O O Si O O Si O O O O Si Si O Si O O Si Si Si O Si O O O Si Si O O O O Si Si O O O O Si O O O O O Si O Si Si O Si O O O O Si O O O O O O O O Si O Si Si Si O O Si O O O O O Hf O O O O O O Hf Hf Hf Hf O Hf Hf O O O O O O O Hf O Hf O O O O O O Hf O Hf Hf O O Hf O Hf O O O O O Hf Hf Hf O O Hf O O O Hf O O O Hf Hf O O Hf O O O O Hf Hf O O W O O O O O O O O O Ce Ce O W O O W O O O O O Ce Ce O W O O", "tags": "1001110011011110011100101001010001101000000101000011000101100111111101012112212121111221111122222121122112221122212211111111222211122122121122221111111111111111111111111111", "positions_angstrom": [[9.982, 5.084, 11.131], [4.109, 6.675, 7.314], [1.584, 4.051, 7.837], [9.076, 10.316, 11.793], [8.006, 6.336, 9.979], [1.903, 2.982, 10.561], [2.352, 7.379, 5.561], [8.678, 5.124, 7.454], [5.224, 2.282, 9.488], [8.788, 3.355, 9.524], [1.629, 8.667, 6.281], [9.528, 6.502, 10.5], [0.375, 9.094, 13.192], [1.395, 7.961, 9.454], [6.361, 9.711, 12.022], [1.655, 8.47, 7.907], [7.398, 9.168, 8.37], [3.936, 6.968, 11.209], [7.548, -0.015, 11.224], [2.692, 1.726, 9.922], [3.836, 0.393, 6.139], [2.869, 3.189, 7.369], [3.637, 5.644, 12.087], [0.127, 3.354, 7.673], [3.802, 4.105, 12.616], [7.943, 5.652, 6.09], [7.91, 9.407, 5.27], [0.164, 6.88, 9.398], [6.96, 10.434, 7.45], [2.768, 7.268, 10.074], [5.672, 6.67, 7.734], [6.789, 10.482, 5.829], [5.194, 10.15, 5.589], [0.817, 9.134, 10.481], [4.044, 8.353, 12.032], [5.534, 3.272, 6.495], [10.224, 9.101, 11.737], [0.074, 8.82, 5.793], [6.182, 8.06, 8.429], [6.534, 6.389, 6.402], [7.602, 4.289, 5.218], [2.514, 9.981, 5.887], [3.943, 3.288, 6.14], [4.474, 10.361, 10.284], [9.007, 8.393, 5.996], [4.738, 9.797, 11.81], [3.984, 0.674, 7.744], [2.973, 6.073, 6.308], [8.116, 2.613, 7.121], [3.692, 1.853, 5.385], [0.363, 2.566, 10.907], [1.845, 4.179, 9.457], [9.042, 3.619, 7.968], [3.614, 4.779, 5.485], [7.008, 1.477, 5.185], [5.491, 6.69, 10.792], [8.846, 6.849, 5.443], [2.385, 3.477, 12.042], [8.868, 3.07, 12.318], [8.65, 8.45, 7.594], [5.913, 5.393, 8.702], [4.084, 1.122, 9.314], [7.045, 1.533, 11.148], [9.528, 3.54, 10.945], [5.997, 2.744, 10.854], [6.554, 5.66, 10.149], [9.441, 7.686, 11.578], [6.719, 4.202, 10.806], [7.038, 2.917, 5.955], [7.73, 9.756, 9.793], [1.665, 5.462, 7.059], [4.071, 0.247, 12.923], [0.491, 5.398, 24.838], [9.103, 3.724, 19.129], [2.569, 3.621, 20.689], [8.132, 7.139, 22.829], [5.411, 0.144, 23.024], [8.64, 7.694, 15.331], [8.176, 1.887, 24.783], [3.999, 8.813, 21.14], [0.486, 1.898, 24.843], [5.323, 8.977, 19.416], [2.701, 7.086, 20.69], [10.507, 5.349, 19.426], [5.37, 5.317, 19.498], [0.484, 8.901, 24.844], [6.884, 3.639, 24.41], [7.948, 7.141, 20.739], [9.279, 1.962, 21.135], [4.04, 7.102, 19.066], [9.365, 7.224, 19.245], [6.756, 8.815, 20.884], [8.132, 3.636, 22.825], [8.176, 8.884, 24.789], [5.411, 3.644, 23.02], [1.634, 7.149, 24.415], [0.161, 0.146, 23.027], [2.574, 0.088, 20.646], [2.882, 7.155, 22.828], [5.358, 1.537, 17.44], [6.779, 5.426, 20.972], [8.132, 0.136, 22.831], [5.411, 7.147, 23.022], [6.725, 1.942, 21.068], [5.275, 1.881, 19.576], [0.159, 7.148, 23.028], [4.296, 1.894, 23.31], [6.882, 7.139, 24.413], [6.433, 0.205, 19.362], [3.982, 1.882, 21.162], [1.632, 0.149, 24.418], [8.181, 5.383, 24.784], [9.547, 1.893, 23.312], [1.496, 1.866, 20.909], [5.735, 1.892, 24.838], [2.927, 8.9, 24.788], [3.005, 7.303, 16.152], [1.727, 1.15, 13.426], [7.847, 3.641, 20.738], [10.361, 9.136, 19.316], [10.498, 1.905, 19.432], [1.486, 5.462, 20.93], [4.664, 9.96, 15.265], [7.837, 0.174, 20.784], [2.882, 3.647, 22.824], [2.932, 5.399, 24.779], [2.929, 1.902, 24.786], [9.549, 5.393, 23.311], [6.429, 3.607, 19.213], [9.866, 3.853, 15.197], [4.067, 5.417, 21.121], [9.545, 8.896, 23.315], [6.88, 0.139, 24.415], [9.288, 8.953, 21.148], [5.738, 5.392, 24.834], [4.299, 5.396, 23.306], [9.305, 5.383, 21.136], [0.161, 3.644, 23.026], [4.111, 4.1, 14.19], [2.674, 4.592, 16.604], [1.636, 3.646, 24.413], [4.294, 8.896, 23.313], [5.734, 8.892, 24.841], [2.882, 0.153, 22.831], [2.98, 0.41, 14.498], [6.674, 7.044, 19.019], [1.128, 3.646, 19.192], [9.941, 2.188, 17.365], [5.943, 9.109, 17.433], [3.958, 0.077, 19.249], [4.956, 5.458, 17.344], [1.154, 0.222, 19.084], [9.858, 8.907, 17.31], [1.492, 8.695, 20.521], [7.88, 7.753, 17.14], [10.079, 9.437, 15.182], [9.125, 0.223, 19.251], [9.168, 3.752, 16.864], [7.643, -0.354, 15.863], [1.67, 6.474, 18.582], [3.106, 6.127, 17.373], [4.872, 3.06, 11.967], [9.677, 0.959, 14.654], [3.941, 3.654, 19.195], [3.237, 1.79, 15.573], [6.021, 1.75, 15.084], [-0.052, 2.453, 13.615], [4.832, 3.425, 16.121], [7.424, 3.748, 16.588], [5.998, 0.267, 16.158], [1.929, 9.801, 15.379], [9.716, 5.411, 17.39]]}, "run_times": ["melt and quench of 2 cells with the learned potential PET-MAD, 64 runs (172 atoms): 3,196 to 5,453 s each on 4 vCPUs (AMD EPYC).", "r²SCAN relaxation, 128 runs (172 atoms): 432 to 8,788 s each on 16 vCPUs (AMD EPYC, Intel Xeon).", "HSE06 single point, 4 runs (172 atoms): 599 to 1,943 s each on 16 vCPUs (AMD EPYC, Intel Xeon)."]}